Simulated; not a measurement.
{"formula": "AgZn3F8", "space_group": "Cm", "property": "effective masses", "method": {"name": "r²SCAN without spin–orbit coupling or phonons, as the bare bands' conductivity masses, averaged over each edge's carriers at 300 K", "program": "The DFT code and BoltzTraP2 26.3.1"}, "notes": ["A carrier's mass is the harmonic mean over directions.", "The distance to the next band is the least at one k-point, among the states within 0.1 eV of the edge.", "A density-of-states mass is that of one band with both spins which would hold as many carriers.", "The moments are held in their order, which a real crystal may have lost at 300 K. Another order, even of nearly the same energy, can halve or double a heavy mass.", "Coordinates of k are in the reciprocal axes of the conventional cell.", "The remaining notes are on the crystal's structure and ground state.", "r²SCAN can choose the wrong magnetic order, or give one to a crystal that really has none."], "caution": "Some of these results are doubtful; see the notes after them.", "values": {"electron_mass_mₑ": 7.0, "electron_masses_by_direction_mₑ": {"at 8° from [101]": 4.5, "along b": 6.4, "at 28° from [10−1]": 21}, "electron_density_of_states_mass_mₑ": 4.8, "effective_density_of_conduction_states_at_300_K_per_cm3": 2.7e+20, "conduction_bottom_at": "zone-boundary point k = (1, 0, 0)", "distance_to_the_next_conduction_band_of_its_spin_eV": 3.49, "distance_to_the_conduction_bottom_of_the_other_spin_eV": 3.4, "hole_mass_mₑ": 3.1, "hole_masses_by_direction_mₑ": {"along c": 1.4, "along b": 4.2, "normal to the bc plane": 38}, "hole_density_of_states_mass_mₑ": 4.9, "effective_density_of_valence_states_at_300_K_per_cm3": 2.7e+20, "valence_top_at": "near k = (0, 0.46, 0.5)", "distance_to_the_next_valence_band_of_its_spin_eV": 0.11, "distance_to_the_valence_top_of_the_other_spin_eV": 0.02}, "structure": {"cell": {"a": 12.468, "b": 3.994, "c": 6.457, "beta": 96.57}, "sites": [["Ag", "2a", 0, 0, 0], ["Zn", "2a", 0.1408, 0, 0.4745], ["Zn", "2a", 0.308, 0, 0.8685], ["Zn", "2a", 0.4462, 0, 0.4643], ["F", "2a", 0.1461, 0, 0.1707], ["F", "2a", 0.1538, 0, 0.783], ["F", "2a", 0.299, 0, 0.5367], ["F", "2a", 0.4052, 0, 0.1474], ["F", "2a", 0.4733, 0, 0.7868], ["F", "2a", 0.6087, 0, 0.4561], ["F", "2a", 0.8359, 0, 0.8728], ["F", "2a", 0.9716, 0, 0.4378]], "relaxed_in": "r²SCAN", "starting_structure": "a calculated one from the Alexandria database"}, "ground_state": {"method": "r²SCAN", "program": "dft", "energy_above_hull_meV_per_atom": 94, "magnetic_order": "ferromagnetic", "kind_of_order_is_decided_in_this_method": false}, "notes_on_the_results": {"notes": ["The gap of these bands, 0.68 eV, is well under HSE06's, 2.35, so their edges may be other states than the real ones, or have other shapes.", "The remaining notes are on the crystal's structure and ground state.", "The magnetic order is undecided, since the lowest states are too close to rank with confidence.", "The gap depends on the order: in r²SCAN and on the same k-points, another state, with opposed spins and no net moment, has a gap that is 0.05 eV wider.", "Without a U, the gap in r²SCAN of a compound with moments on an open d shell can be several times too narrow."], "on_the_method": {"known_error": "We have no test on magnets or on bands as narrow as its electrons' and holes', whose masses depend strongly on the functional, and whose real carriers often hop as small polarons."}}, "run_times": {"this_property": ["r²SCAN single point with band energies, 6 runs (12 atoms, 288 k-points, spin-polarised): from 21 s (bands at 1 k-point) to 45 s (bands at 320 k-points) on 16 vCPUs (AMD EPYC), summing to 3.4 min.", "BoltzTraP2, band interpolation and Boltzmann transport (12 atoms, 7 bands, 631 irreducible k-points): 12 s on 4 vCPUs (AMD EPYC).", "Together these used 55 vCPU-minutes."]}}